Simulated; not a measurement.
{"formula": "Nd3InN", "space_group": "Pm-3m", "property": "electric field gradients and quadrupole couplings", "method": {"name": "r²SCAN", "program": "our DFT code", "known_error": "In our tests on 74 crystals, 83 quadrupole couplings of various elements lay typically 10% from the measured ones, and within 25% four times in five, though small ones can be far off."}, "notes": ["The gradients are for atoms at rest. Vzz is the tensor's principal value of largest size.", "Spin–orbit coupling is left out, which can move the gradients at and beside In. In our tests it moved some heavy elements' by next to nothing, and Bi's in Bi₂Se₃ by over half.", "In our tests on five metals of lanthanides with 4f in the core, each relaxed in both codes, our DFT code's and VASP's gradients at atoms other than the lanthanide and Pt differed by up to a quarter, and small ones and their asymmetries by more.", "The remaining notes are on the crystal's structure and ground state.", "Nd is calculated as trivalent, with its 4f electrons held in the core, so their moment and levels are left out. Its PAW file is pslibrary's, regenerated with an added f projector that was set by agreement with VASP."], "values": {"sites": {"Nd": {"Vzz_1e21_V_per_m2": null}, "In": {"Vzz_1e21_V_per_m2": 0.0}, "N": {"Vzz_1e21_V_per_m2": 0.0}}}, "structure": {"cell": {"a": 5.027}, "sites": [["Nd", "3c", 0, 0.5, 0.5], ["In", "1a", 0, 0, 0], ["N", "1b", 0.5, 0.5, 0.5]], "relaxed_in": "r²SCAN", "starting_structure": "a measured one from the Crystallography Open Database"}, "ground_state": {"method": "r²SCAN", "program": "our DFT code", "energy_above_hull_meV_per_atom": 0, "magnetic_order_without_4f_moments": "none"}, "notes_on_the_results": {"notes": ["In 10²¹ V/m², Vzz comes out as −28.9 (asymmetry 0.00) at Nd. That isn't given as a value, since the 4f electrons are frozen as a round shell, which leaves out their own gradient."]}, "run_times": {"this_property": ["Our DFT code, r²SCAN single point with electric field gradients, 2 runs (5 atoms): 6 s (1,458 k-points) and 10 s (3,456 k-points) on 4 vCPUs (AMD EPYC)."]}}